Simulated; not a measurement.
{"formula": "Pb2As3O6Br", "space_group": "P2_1/m", "property": "infrared spectrum", "method": {"name": "r²SCAN, from the harmonic vibrations at Γ and the Born charges", "program": "dft", "known_error": "In our tests of r²SCAN on 200 measured infrared and Raman lines of 41 crystals, half of the frequencies were within 1.6% and nine in ten within 7%, soft ones worst, but no intensity was compared with a measurement."}, "notes": ["By symmetry, the optical modes are 22Ag + 14Bg, seen in Raman spectra alone; and 13Au + 20Bu, seen in infrared spectra alone.", "Only a few kinds of bond are examined in naming a mode's motion, so it may also stretch others.", "The lines are at their harmonic, transverse frequencies. Stability away from Γ wasn't calculated. Intensities are areas, averaged over directions and for a mole of the formula as it's written. A relative one has the largest as 100, and is null where symmetry forbids the line. Brackets give the direction of the field that is absorbed. Only the main shares of the kinetic energy are given.", "The values leave out spin–orbit coupling.", "The remaining notes are on the crystal's structure and ground state.", "The gap in r²SCAN is typically 20 to 30% too narrow, by our tests.", "With spin–orbit coupling a gap in r²SCAN is usually too narrow, so it needn't be nearer the real one than the gap without."], "values": {"infrared_active_lines": 33, "strongest_line_cm-1": 614, "its_intensity_km_per_mol": 2063, "total_intensity_km_per_mol": 8221, "highest_polar_longitudinal_frequency_cm-1": 784, "lines": [{"frequency_cm-1": 27, "symmetry": "Ag", "relative_intensity": null, "raman_active": true, "kinetic_energy": "Pb 60%, As 23%"}, {"frequency_cm-1": 33, "symmetry": "Au (∥ b)", "relative_intensity": 10, "raman_active": false, "kinetic_energy": "Pb 46%, Br 22%, As 20%"}, {"frequency_cm-1": 42, "symmetry": "Bg", "relative_intensity": null, "raman_active": true, "kinetic_energy": "Pb 58%, As 26%"}, {"frequency_cm-1": 43, "symmetry": "Bg", "relative_intensity": null, "raman_active": true, "kinetic_energy": "Pb 53%, Br 31%"}, {"frequency_cm-1": 52, "symmetry": "Ag", "relative_intensity": null, "raman_active": true, "kinetic_energy": "As 35%, Br 29%, Pb 25%"}, {"frequency_cm-1": 54, "symmetry": "Au (∥ b)", "relative_intensity": 0, "raman_active": false, "kinetic_energy": "Pb 88%"}, {"frequency_cm-1": 58, "symmetry": "Bu (⊥ b)", "relative_intensity": 0, "raman_active": false, "kinetic_energy": "Pb 66%, Br 19%"}, {"frequency_cm-1": 59, "symmetry": "Ag", "relative_intensity": null, "raman_active": true, "kinetic_energy": "Pb 55%, Br 42%"}, {"frequency_cm-1": 60, "symmetry": "Bg", "relative_intensity": null, "raman_active": true, "kinetic_energy": "As 41%, Pb 41%, O 18%"}, {"frequency_cm-1": 65, "symmetry": "Bg", "relative_intensity": null, "raman_active": true, "kinetic_energy": "Br 58%, Pb 28%"}, {"frequency_cm-1": 66, "symmetry": "Bu (⊥ b)", "relative_intensity": 4, "raman_active": false, "kinetic_energy": "Br 62%, Pb 28%"}, {"frequency_cm-1": 69, "symmetry": "Bu (⊥ b)", "relative_intensity": 3, "raman_active": false, "kinetic_energy": "Br 54%, Pb 34%"}, {"frequency_cm-1": 70, "symmetry": "Au (∥ b)", "relative_intensity": 1, "raman_active": false, "kinetic_energy": "Br 59%, As 29%"}, {"frequency_cm-1": 71, "symmetry": "Ag", "relative_intensity": null, "raman_active": true, "kinetic_energy": "Pb 92%"}, {"frequency_cm-1": 74, "symmetry": "Ag", "relative_intensity": null, "raman_active": true, "kinetic_energy": "Br 57%, As 21%, Pb 16%"}, {"frequency_cm-1": 77, "symmetry": "Ag", "relative_intensity": null, "raman_active": true, "kinetic_energy": "Br 51%, As 22%, Pb 17%"}, {"frequency_cm-1": 79, "symmetry": "Bu (⊥ b)", "relative_intensity": 0, "raman_active": false, "kinetic_energy": "As 39%, Br 30%, Pb 16%"}, {"frequency_cm-1": 94, "symmetry": "Ag", "relative_intensity": null, "raman_active": true, "kinetic_energy": "Pb 44%, As 42%"}, {"frequency_cm-1": 97, "symmetry": "Au (∥ b)", "relative_intensity": 0, "raman_active": false, "kinetic_energy": "O 78%, As 19%"}, {"frequency_cm-1": 104, "symmetry": "Bu (⊥ b)", "relative_intensity": 1, "raman_active": false, "kinetic_energy": "Pb 42%, As 37%"}, {"frequency_cm-1": 107, "symmetry": "Bg", "relative_intensity": null, "raman_active": true, "kinetic_energy": "O 73%, As 18%"}, {"frequency_cm-1": 108, "symmetry": "Bu (⊥ b)", "relative_intensity": 0, "raman_active": false, "kinetic_energy": "Pb 66%, As 26%"}, {"frequency_cm-1": 111, "symmetry": "Ag", "relative_intensity": null, "raman_active": true, "kinetic_energy": "As 45%, Pb 33%"}, {"frequency_cm-1": 119, "symmetry": "Ag", "relative_intensity": null, "raman_active": true, "kinetic_energy": "As 44%, Pb 33%, O 22%"}, {"frequency_cm-1": 119, "symmetry": "Bu (⊥ b)", "relative_intensity": 2, "raman_active": false, "kinetic_energy": "As 50%, O 25%, Pb 22%"}, {"frequency_cm-1": 124, "symmetry": "Au (∥ b)", "relative_intensity": 12, "raman_active": false, "kinetic_energy": "O 91%"}, {"frequency_cm-1": 151, "symmetry": "Ag", "relative_intensity": null, "raman_active": true, "kinetic_energy": "As 61%, O 29%"}, {"frequency_cm-1": 155, "symmetry": "Bg", "relative_intensity": null, "raman_active": true, "kinetic_energy": "O 49%, As 41%"}, {"frequency_cm-1": 159, "symmetry": "Au (∥ b)", "relative_intensity": 1, "raman_active": false, "kinetic_energy": "As 57%, O 39%"}, {"frequency_cm-1": 162, "symmetry": "Bu (⊥ b)", "relative_intensity": 0, "raman_active": false, "kinetic_energy": "As 66%, O 25%"}, {"frequency_cm-1": 164, "symmetry": "Au (∥ b)", "relative_intensity": 0, "raman_active": false, "kinetic_energy": "As 63%, O 36%"}, {"frequency_cm-1": 164, "symmetry": "Ag", "relative_intensity": null, "raman_active": true, "kinetic_energy": "As 64%, O 24%"}, {"frequency_cm-1": 165, "symmetry": "Bg", "relative_intensity": null, "raman_active": true, "kinetic_energy": "As 69%, O 30%"}, {"frequency_cm-1": 176, "symmetry": "Bg", "relative_intensity": null, "raman_active": true, "kinetic_energy": "O 92%"}, {"frequency_cm-1": 177, "symmetry": "Bu (⊥ b)", "relative_intensity": 4, "raman_active": false, "kinetic_energy": "As 66%, O 21%"}, {"frequency_cm-1": 225, "symmetry": "Bg", "relative_intensity": null, "raman_active": true, "kinetic_energy": "O 96%"}, {"frequency_cm-1": 234, "symmetry": "Au (∥ b)", "relative_intensity": 0, "raman_active": false, "kinetic_energy": "O 96%"}, {"frequency_cm-1": 249, "symmetry": "Ag", "relative_intensity": null, "raman_active": true, "kinetic_energy": "As 83%, O 16%"}, {"frequency_cm-1": 260, "symmetry": "Bu (⊥ b)", "relative_intensity": 0, "raman_active": false, "kinetic_energy": "As 86%"}, {"frequency_cm-1": 275, "symmetry": "Au (∥ b)", "relative_intensity": 18, "raman_active": false, "kinetic_energy": "O 85%"}, {"frequency_cm-1": 287, "symmetry": "Bg", "relative_intensity": null, "raman_active": true, "kinetic_energy": "O 84%, As 16%"}, {"frequency_cm-1": 294, "symmetry": "Ag", "relative_intensity": null, "raman_active": true, "kinetic_energy": "O 81%, As 18%"}, {"frequency_cm-1": 295, "symmetry": "Bu (⊥ b)", "relative_intensity": 14, "raman_active": false, "kinetic_energy": "O 82%, As 17%"}, {"frequency_cm-1": 343, "symmetry": "Au (∥ b)", "relative_intensity": 16, "raman_active": false, "kinetic_energy": "O 94%"}, {"frequency_cm-1": 344, "symmetry": "Ag", "relative_intensity": null, "raman_active": true, "kinetic_energy": "O 84%"}, {"frequency_cm-1": 346, "symmetry": "Bg", "relative_intensity": null, "raman_active": true, "kinetic_energy": "O 95%"}, {"frequency_cm-1": 362, "symmetry": "Bu (⊥ b)", "relative_intensity": 15, "raman_active": false, "kinetic_energy": "O 94%"}, {"frequency_cm-1": 375, "symmetry": "Ag", "relative_intensity": null, "raman_active": true, "kinetic_energy": "O 80%, As 19%"}, {"frequency_cm-1": 376, "symmetry": "Bu (⊥ b)", "relative_intensity": 16, "raman_active": false, "kinetic_energy": "O 82%, As 16%"}, {"frequency_cm-1": 411, "symmetry": "Bu (⊥ b)", "relative_intensity": 10, "raman_active": false, "kinetic_energy": "O 81%, As 19%"}, {"frequency_cm-1": 412, "symmetry": "Ag", "relative_intensity": null, "raman_active": true, "kinetic_energy": "O 87%"}, {"frequency_cm-1": 488, "symmetry": "Au (∥ b)", "relative_intensity": 9, "raman_active": false, "kinetic_energy": "O 72%, As 28%", "motion": "stretches As–O"}, {"frequency_cm-1": 488, "symmetry": "Ag", "relative_intensity": null, "raman_active": true, "kinetic_energy": "O 75%, As 25%", "motion": "stretches As–O"}, {"frequency_cm-1": 488, "symmetry": "Bg", "relative_intensity": null, "raman_active": true, "kinetic_energy": "O 73%, As 27%", "motion": "stretches As–O"}, {"frequency_cm-1": 505, "symmetry": "Bu (⊥ b)", "relative_intensity": 15, "raman_active": false, "kinetic_energy": "O 78%, As 22%"}, {"frequency_cm-1": 549, "symmetry": "Bg", "relative_intensity": null, "raman_active": true, "kinetic_energy": "O 91%", "motion": "stretches As–O"}, {"frequency_cm-1": 549, "symmetry": "Au (∥ b)", "relative_intensity": 58, "raman_active": false, "kinetic_energy": "O 91%", "motion": "stretches As–O"}, {"frequency_cm-1": 576, "symmetry": "Bu (⊥ b)", "relative_intensity": 25, "raman_active": false, "kinetic_energy": "O 77%, As 23%", "motion": "stretches As–O"}, {"frequency_cm-1": 591, "symmetry": "Au (∥ b)", "relative_intensity": 41, "raman_active": false, "kinetic_energy": "O 82%, As 18%", "motion": "stretches As–O"}, {"frequency_cm-1": 594, "symmetry": "Ag", "relative_intensity": null, "raman_active": true, "kinetic_energy": "O 80%, As 20%", "motion": "stretches As–O"}, {"frequency_cm-1": 598, "symmetry": "Bg", "relative_intensity": null, "raman_active": true, "kinetic_energy": "O 82%, As 18%", "motion": "stretches As–O"}, {"frequency_cm-1": 611, "symmetry": "Ag", "relative_intensity": null, "raman_active": true, "kinetic_energy": "O 84%, As 16%", "motion": "stretches As–O"}, {"frequency_cm-1": 614, "symmetry": "Bu (⊥ b)", "relative_intensity": 100, "raman_active": false, "kinetic_energy": "O 84%, As 15%", "motion": "stretches As–O"}, {"frequency_cm-1": 713, "symmetry": "Bu (⊥ b)", "relative_intensity": 13, "raman_active": false, "kinetic_energy": "O 87%", "motion": "stretches As–O"}, {"frequency_cm-1": 726, "symmetry": "Ag", "relative_intensity": null, "raman_active": true, "kinetic_energy": "O 87%", "motion": "stretches As–O"}, {"frequency_cm-1": 754, "symmetry": "Bu (⊥ b)", "relative_intensity": 4, "raman_active": false, "kinetic_energy": "O 91%", "motion": "stretches As–O"}, {"frequency_cm-1": 754, "symmetry": "Ag", "relative_intensity": null, "raman_active": true, "kinetic_energy": "O 90%", "motion": "stretches As–O"}, {"frequency_cm-1": 780, "symmetry": "Ag", "relative_intensity": null, "raman_active": true, "kinetic_energy": "O 91%", "motion": "stretches As–O"}, {"frequency_cm-1": 782, "symmetry": "Bu (⊥ b)", "relative_intensity": 2, "raman_active": false, "kinetic_energy": "O 92%", "motion": "stretches As–O"}]}, "structure": {"cell": {"a": 8.344, "b": 5.378, "c": 10.776, "beta": 107.48}, "sites": [["Pb", "2e", 0.0315, 0.25, 0.221], ["Pb", "2e", 0.157, 0.25, 0.6076], ["As", "2e", 0.6002, 0.25, 0.1845], ["As", "2e", 0.6037, 0.25, 0.8352], ["As", "2e", 0.7346, 0.25, 0.5831], ["O", "2e", 0.7655, 0.25, 0.7597], ["O", "2e", 0.7998, 0.25, 0.2977], ["O", "4f", 0.1185, 0.509, 0.4087], ["O", "4f", 0.4809, 0.0032, 0.7368], ["Br", "2e", 0.1919, 0.25, 0.9236]], "relaxed_in": "r²SCAN", "starting_structure": "a calculated one from the Materials Project"}, "ground_state": {"method": "r²SCAN", "program": "dft", "energy_above_hull_meV_per_atom": 0, "magnetic_order": "none"}, "notes_on_the_results": {"notes": ["The Born charges, as means over directions and each element's atoms, are 3.18 for Pb, 2.87 for As, −2.21 for O and −1.68 for Br. A line's dipole needn't follow from the mean Born charges, since their principal values run from 2.54 to 3.75 for Pb, from 1.61 to 3.85 for As, from −4.18 to −0.98 for O and from −1.92 to −1.22 for Br."]}, "run_times": {"this_property": ["r²SCAN DFPT Γ-point phonons, permittivity and Born charges with their ground state (24 atoms, 24 k-points, further k-points of its own for the field's response): 82 s on 16 vCPUs (AMD EPYC).", "r²SCAN DFPT Γ-point phonons with their ground state (24 atoms, 96 k-points): 3.1 min on 16 vCPUs (AMD EPYC).", "Together these used 71 vCPU-minutes."]}}